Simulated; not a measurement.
{"formula": "RbLi3Cd4F12", "space_group": "Im-3", "property": "spin–orbit splittings at the band edges", "method": {"name": "r²SCAN with spin–orbit coupling", "program": "dft", "known_error": "In our tests on 11 semiconductors with no atom heavier than tellurium, r²SCAN's split-off energies were typically 5% under the measured ones (in Carrier and Wei, arXiv:cond-mat/0403409), while its gaps are usually too narrow, and its spin splittings have had only one test against measurement (Sakano et al., arXiv:1205.3005)."}, "notes": ["The bands, and so the gap, were made self-consistent with spin–orbit coupling, with no atom moved.", "The crystal has an inversion, which with time reversal keeps every level twofold, so no band's spins are split.", "The remaining notes are on the crystal's structure and ground state.", "The gap of a halide in r²SCAN is typically 25 to 35% too narrow, by our tests."], "structure": {"cell": {"a": 8.139}, "sites": [["Rb", "2a", 0, 0, 0], ["Li", "6b", 0, 0.5, 0.5], ["Cd", "8c", 0.25, 0.25, 0.25], ["F", "24g", 0, 0.1656, 0.3233]], "relaxed_in": "r²SCAN", "starting_structure": "a calculated one from the Alexandria database"}, "values": {"r²SCAN_gap_without_the_coupling_eV": 4.28, "r²SCAN_gap_with_the_coupling_eV": 4.27, "valence_top_at": "H", "conduction_bottom_at": "Γ", "valence_spin_splitting_meV": 0, "valence_spin_splitting_coefficient_α_eV_Å": 0, "conduction_spin_splitting_meV": 0, "conduction_spin_splitting_coefficient_α_eV_Å": 0}, "ground_state": {"method": "r²SCAN", "program": "dft", "energy_above_hull_meV_per_atom": 72, "magnetic_order": "none"}, "notes_on_the_results": {"notes": ["Without the coupling, neither edge is a threefold level that lies clear of the other bands, so no split-off energy is given."]}, "run_times": {"this_property": ["r²SCAN+SOC single point with band energies (20 atoms, 32 k-points, with a search for the band edges over many further k-points): 19 s on 16 vCPUs (Intel Xeon)."]}}